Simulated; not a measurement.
{"formula": "Sc3Rh2Al", "space_group": "P4/mmm", "property": "plasma frequency and Fermi velocity", "method": {"name": "r²SCAN", "program": "The DFT code and BoltzTraP2 26.3.1", "known_error": "In our tests on 28 metals, its plasma frequencies missed the measured ones by 13% in the median and were mostly too high, most of all in the magnets Fe and FeSn, at 1.7 and 2.6 times the measured."}, "notes": ["BoltzTraP2 interpolated the bands from 1200 irreducible k-points. The sums over the Fermi surface are at 300 K, without spin–orbit coupling. The plasma frequency is Drude's, unscreened. All electrons are taken to have one mean free path λ, which isn't calculated. Correlations that make electrons heavier are left out."], "values": {"plasma_frequency_eV": 4.25, "rms_fermi_velocity_1e5_m_per_s": 5.26, "resistivity_times_mean_free_path_1e-16_ohm_m2": 15.3, "lowest_plasma_frequency_eV": 3.49, "highest_plasma_frequency_eV": 4.59, "resistivity_times_mean_free_path_along_best_axis_1e-16_ohm_m2": 12.9, "resistivity_times_mean_free_path_along_worst_axis_1e-16_ohm_m2": 24.5}, "structure": {"cell": {"a": 3.261, "c": 9.862}, "sites": [["Sc", "1a", 0, 0, 0], ["Sc", "2g", 0, 0, 0.3188], ["Rh", "2h", 0.5, 0.5, 0.1637], ["Al", "1d", 0.5, 0.5, 0.5]], "relaxed_in": "r²SCAN", "starting_structure": "a calculated one from the Alexandria database"}, "ground_state": {"method": "r²SCAN", "program": "dft", "energy_above_hull_meV_per_atom": 20, "magnetic_order": "none"}, "notes_on_the_results": {"notes": ["The plasma frequency is 4.59 eV in the ab plane and 3.49 along c, with a root mean square of 4.25. On their own k-mesh, these sums have 0.44 states per eV and atom at the Fermi level.", "The resistivity times λ is 12.9 × 10⁻¹⁶ Ω m² in the ab plane and 24.5 along c, with a harmonic mean of 15.3."]}, "run_times": {"this_property": ["r²SCAN single point with band energies, 5 runs (6 atoms, 432 k-points): from 12 s (bands at 84 k-points) to 20 s (bands at 320 k-points) on 4 vCPUs (AMD EPYC), summing to 83 s.", "r²SCAN single point with band energies, 2 runs (6 atoms, 432 k-points): 9 s (bands at 462 k-points) and 14 s (bands at 1,200 k-points) on 16 vCPUs (AMD EPYC).", "BoltzTraP2, band interpolation and Boltzmann transport, 4 runs (6 atoms, 6 bands): from 7 s (84 irreducible k-points) to 16 s (1,200 irreducible k-points) on 4 vCPUs (AMD EPYC), summing to 38 s.", "Together these used 14 vCPU-minutes."]}}